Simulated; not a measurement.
{"formula": "RbPbNbS4", "space_group": "P2_1/m", "property": "electric field gradients and quadrupole couplings", "method": {"name": "r²SCAN+rVV10", "program": "dft", "known_error": "In our tests on 74 crystals, 83 quadrupole couplings of various elements lay typically 10% from the measured ones, and within 25% four times in five, though small ones can be far off."}, "notes": ["The gradients are for atoms at rest. Vzz is the tensor's principal value of largest size. A coupling is the size of eQVzz/h, for the isotope's tabulated quadrupole moment Q (Stone, IAEA, INDC(NDS)-0833, 2021). A site's number counts its element's sites in the structure's order.", "Spin–orbit coupling is left out, which can move the gradients at and beside Pb. In our tests it moved some heavy elements' by next to nothing, and Bi's in Bi₂Se₃ by over half.", "We haven't compared a gradient at Pb with measurement, so the known error doesn't cover it.", "The remaining notes are on the crystal's structure and ground state.", "The gap in r²SCAN+rVV10 is typically 20 to 30% too narrow, by our tests.", "With spin–orbit coupling a gap in r²SCAN+rVV10 is usually too narrow, so it needn't be nearer the real one than the gap without."], "structure": {"cell": {"a": 6.954, "b": 6.946, "c": 8.856, "beta": 107.42}, "sites": [["Rb", "2e", 0.2289, 0.25, 0.4363], ["Pb", "2e", 0.2588, 0.25, 0.9449], ["Nb", "2e", 0.7134, 0.25, 0.8177], ["S", "2e", 0.9086, 0.25, 0.6522], ["S", "2e", 0.9162, 0.25, 0.0719], ["S", "4f", 0.4999, 0.0064, 0.2225]], "relaxed_in": "r²SCAN+rVV10", "starting_structure": "a calculated one from the Alexandria database"}, "values": {"sites": {"Rb": {"Vzz_1e21_V_per_m2": -1.25, "asymmetry": 0.71, "isotope": "87Rb", "quadrupole_coupling_size_MHz": 4.04, "highest_NQR_line_MHz": 2.19}, "Pb": {"Vzz_1e21_V_per_m2": 19.9, "asymmetry": 0.26}, "Nb": {"Vzz_1e21_V_per_m2": -3.49, "asymmetry": 0.5, "Vzz_axis": "at 32° to its shortest bond (to S)", "isotope": "93Nb", "quadrupole_coupling_size_MHz": 27.0, "highest_NQR_line_MHz": 4.4}, "S1": {"Vzz_1e21_V_per_m2": 3.64, "asymmetry": 0.2, "isotope": "33S", "quadrupole_coupling_size_MHz": 6.11, "highest_NQR_line_MHz": 3.08}, "S2": {"Vzz_1e21_V_per_m2": 3.25, "asymmetry": 0.61, "isotope": "33S", "quadrupole_coupling_size_MHz": 5.45, "highest_NQR_line_MHz": 2.89}, "S3": {"Vzz_1e21_V_per_m2": -2.49, "asymmetry": 0.45, "isotope": "33S", "quadrupole_coupling_size_MHz": 4.18, "highest_NQR_line_MHz": 2.16}}}, "ground_state": {"method": "r²SCAN+rVV10", "program": "dft", "energy_above_hull_meV_per_atom": 24, "magnetic_order": "none"}, "notes_on_the_results": {"notes": ["By Löwdin's projections, Nb's d orbitals hold 3.86 electrons, and dxy + dx²−y² − (dxz + dyz)/2 − dz² is −0.06, with z along the axis of Vzz. These counts move charge from anions to cations, so they compare only between sites with like neighbours, and to about 0.03 electron. A positive imbalance makes Vzz more positive, but uneven p orbitals, which aren't counted, often outweigh it."]}, "run_times": {"this_property": ["r²SCAN+rVV10 single point with electric field gradients (14 atoms, 96 k-points): 10 s on 16 vCPUs (Intel Xeon).", "r²SCAN+rVV10 single point (14 atoms, 96 k-points): 19 s on 16 vCPUs (Intel Xeon).", "Together these used 7.7 vCPU-minutes."]}}